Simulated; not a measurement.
{"formula": "K2Na4Ge2O7", "space_group": "P2_1", "property": "band gap", "method": {"name": "HSE06, without phonons or spin–orbit coupling, but for the values that name the coupling", "program": "dft", "known_error": "In our tests on crystals other than halides to which it gave 4 to 6 eV, HSE06 missed 14 measured band gaps by 0.4 eV on average, nearly always too narrow, and 28 edges of absorption by as much, either way."}, "notes": ["HSE06's band edges were sought on its k-mesh, at points where the ground state's bands lie at or near their edges, and where its own levels pointed to a narrower gap. So a place that symmetry doesn't fix is usually taken from those bands, and is only rough.", "Coordinates of k are in the reciprocal axes of the conventional cell."], "structure": {"cell": {"a": 5.981, "b": 29.154, "c": 5.982, "beta": 119.65}, "sites": [["K", "2a", 0.0188, 0, 0.2967], ["K", "2a", 0.1107, 0.3045, 0.3561], ["K", "2a", 0.1927, 0.6036, 0.5686], ["K", "2a", 0.4558, 0.3034, 0.0557], ["Na", "2a", 0.1661, 0.4219, 0.1281], ["Na", "2a", 0.1842, 0.1, 0.108], ["Na", "2a", 0.1998, 0.695, 0.9042], ["Na", "2a", 0.2219, 0.2014, 0.7086], ["Na", "2a", 0.2573, 0.9158, 0.7248], ["Na", "2a", 0.342, 0.5197, 0.3295], ["Na", "2a", 0.3617, 0.417, 0.7278], ["Na", "2a", 0.4052, 0.1949, 0.2995], ["Ge", "2a", 0.1864, 0.7546, 0.2968], ["Ge", "2a", 0.2365, 0.8661, 0.2995], ["Ge", "2a", 0.3219, 0.0091, 0.9367], ["Ge", "2a", 0.4513, 0.1104, 0.7669], ["O", "2a", 0.016, 0.9058, 0.2967], ["O", "2a", 0.0274, 0.9801, 0.7806], ["O", "2a", 0.0765, 0.2356, 0.9919], ["O", "2a", 0.1041, 0.8128, 0.3326], ["O", "2a", 0.1961, 0.7276, 0.5638], ["O", "2a", 0.2396, 0.5929, 0.1497], ["O", "2a", 0.2547, 0.8679, 0.0169], ["O", "2a", 0.2647, 0.0582, 0.7239], ["O", "2a", 0.2688, 0.139, 0.4732], ["O", "2a", 0.4177, 0.031, 0.2413], ["O", "2a", 0.446, 0.4733, 0.0712], ["O", "2a", 0.4503, 0.1445, 0.0087], ["O", "2a", 0.4592, 0.3748, 0.4302], ["O", "2a", 0.4749, 0.7495, 0.2927]], "relaxed_in": "r²SCAN", "starting_structure": "a calculated one from the Materials Project"}, "values": {"band_gap_eV": 4.87, "gap_type": "indirect", "valence_top_at": "near k = (0.27, 0, 0.26)", "conduction_bottom_at": "Γ", "least_direct_gap_eV": 4.92, "least_direct_gap_at": "Γ", "band_gap_with_spin_orbit_eV": 4.87}, "ground_state": {"method": "r²SCAN", "program": "dft", "energy_above_hull_meV_per_atom": 2, "band_gap_eV": 3.8, "magnetic_order": "none"}, "notes_on_the_results": {"notes": ["Spin–orbit coupling doesn't change the gap in r²SCAN on this structure, and so is taken not to change HSE06's."]}, "run_times": {"this_property": ["HSE06 single point with band energies (60 atoms, 9 k-points, bands at 8 k-points): 2.4 min on 32 vCPUs (Intel Xeon).", "r²SCAN+SOC single point with band energies (60 atoms, 16 k-points, with a search for the band edges over many further k-points): 10 min on 16 vCPUs (Intel Xeon).", "Together these used 4.0 vCPU-hours.", "Of these, the runs added for a study of the band edges with spin–orbit coupling (methods run: r²SCAN+SOC) used 2.8 vCPU-hours.", "A calculation may also rest on runs that weren't added for it."]}}